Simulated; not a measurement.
{"formula": "RhV2S4", "space_group": "C2/m", "property": "magnetic ordering temperature, exchange couplings and magnons", "method": {"name": "r²SCAN linear response, with a classical Monte Carlo", "program": "The DFT code and UppASD 6.0.2"}, "notes": ["The spins are turned slightly, with all the electrons free to relax, and the energy is mapped on E = −Σ J e·e over pairs of unit vectors, so a positive J favours parallel spins.", "The response is on a k-mesh of 480 points, with 152 empty bands and a smearing of 0.1 eV.", "The model leaves out anisotropy, which can hold a collinear order against a small gain.", "The Curie–Weiss temperature is much rougher than an ordering temperature, and can have the wrong sign where couplings compete.", "A coupling's neighbours are the number of such pairs that an atom of its first site has, on average.", "The remaining notes are on the crystal's structure and ground state.", "Without a U, r²SCAN can turn an insulating sulfide or selenide with moments into a metal, as r²SCAN did GaV₄S₈ in our tests, though most such metals had no gap in HSE06 either.", "r²SCAN can give a metal moments that are too large, or that the real one lacks, and can choose the wrong order."], "caution": "Some of these results are doubtful; see the notes after them.", "structure": {"cell": {"a": 12.299, "b": 3.403, "c": 5.955, "beta": 115.83}, "sites": [["Rh", "2a", 0, 0, 0], ["V", "4i", 0.2628, 0, 0.3006], ["S", "4i", 0.113, 0, 0.4448], ["S", "4i", 0.3643, 0, 0.0212]], "relaxed_in": "r²SCAN", "starting_structure": "a calculated one, made by putting other elements into a structure from the Materials Project or the Crystallography Open Database and relaxing it with the learned potential PET-OMat"}, "values": {"neel_temperature_K": null, "mean_field_temperature_K": null, "curie_weiss_temperature_K": -283, "model_keeps_the_order": false, "magnon_bandwidth_meV": null, "mean_spins_with_what_they_induce_μB": {"V": 1.82}, "chief_couplings": [{"pair": "V–V", "distance_Å": 3.05, "neighbours": 1, "spins": "opposed", "J_meV": -51.5}, {"pair": "V–V", "distance_Å": 3.05, "neighbours": 1, "spins": "parallel", "J_meV": 31.4}, {"pair": "V–V", "distance_Å": 3.4, "neighbours": 2, "spins": "opposed", "J_meV": -24.4}, {"pair": "V–V", "distance_Å": 3.85, "neighbours": 1, "spins": "parallel", "J_meV": 13.0}, {"pair": "V–V", "distance_Å": 3.85, "neighbours": 1, "spins": "opposed", "J_meV": -8.5}, {"pair": "V–V", "distance_Å": 5.26, "neighbours": 1, "spins": "opposed", "J_meV": -6.8}, {"pair": "V–V", "distance_Å": 5.7, "neighbours": 1, "spins": "parallel", "J_meV": 3.5}, {"pair": "V–V", "distance_Å": 5.7, "neighbours": 1, "spins": "opposed", "J_meV": -2.0}, {"pair": "V–V", "distance_Å": 6.65, "neighbours": 2, "spins": "opposed", "J_meV": -2.5}, {"pair": "V–V", "distance_Å": 6.65, "neighbours": 2, "spins": "parallel", "J_meV": -0.2}, {"pair": "V–V", "distance_Å": 8.52, "neighbours": 1, "spins": "parallel", "J_meV": 4.2}, {"pair": "V–V", "distance_Å": 8.52, "neighbours": 1, "spins": "parallel", "J_meV": 2.5}]}, "ground_state": {"method": "r²SCAN", "program": "dft", "energy_above_hull_meV_per_atom": 43, "magnetic_order": "antiferromagnetic"}, "notes_on_the_results": {"notes": ["In this calculation it is a metal.", "All of one atom's couplings add up to: V +171 meV. In such a sum each counts as positive where it favours this order. The model fades them out between 7 and 14 Å, and each sum is of the faded ones, though the chief couplings are given whole. Pairs that the crystal's symmetry relates have different couplings in this order, which no Heisenberg model on a rigid lattice would give. One cause may be that the order strains the cell, so that the pairs' lengths differ from those listed by up to 0.05 Å. The couplings are therefore averaged for all but the magnons, and then add up to: V +57.9 meV. In the model, parallel spins lie 66 meV per spin above this order, with the structure held.", "Cooled in UppASD, the model ends in a spiral or canted state, 1.2 meV per spin below this order. That gain is 4.0% of the cooled state's energy. In that state the V–V pairs at 3.05 Å that are parallel in this order have a mean cosine of −0.34, and the V–V pairs at 3.05 Å that are opposed in this order have a mean cosine of +0.10.", "In a classical Monte Carlo (UppASD) the cooled state orders at 71 K, against 233 K in mean field. Since that state isn't the collinear order that was calculated, neither of its temperatures is given as a value. Couplings from small turns may not hold so far from the calculated order, so they suggest only that turning some spins would lower it.", "The remaining notes are on the crystal's structure and ground state.", "A non-collinear magnetic order, of which none was calculated, is likely to be lower.", "In its magnetic order, a distortion strains the crystal by up to 0.2% and shifts atoms by up to 0.02 Å, which is averaged out in the structure that is given."]}, "run_times": {"this_property": ["r²SCAN single point (14 atoms, 72 k-points, spin-polarised, light settings): 6 s on 16 vCPUs (AMD EPYC).", "r²SCAN single point with exchange couplings (14 atoms, 480 k-points, spin-polarised): 2.1 h on 16 vCPUs (AMD EPYC).", "UppASD, classical Heisenberg Monte Carlo temperature scan with the model's ground state and spin waves (4 spins and 416 couplings per cell, supercells of some thousands of spins): 60 s on 16 vCPUs (AMD EPYC).", "Together these used 33 vCPU-hours."]}}